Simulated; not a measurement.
{"formula": "Sr5Mg4In", "space_group": "P4/mmm", "property": "electric field gradients and quadrupole couplings", "method": {"name": "r²SCAN", "program": "dft", "known_error": "In our tests on 74 crystals, 83 quadrupole couplings of various elements lay typically 10% from the measured ones, and within 25% four times in five, though small ones can be far off."}, "notes": ["The gradients are for atoms at rest. Vzz is the tensor's principal value of largest size. A coupling is the size of eQVzz/h, for the isotope's tabulated quadrupole moment Q (Stone, IAEA, INDC(NDS)-0833, 2021). A site's number counts its element's sites in the structure's order.", "Spin–orbit coupling is left out, which can move the gradients at and beside In. In our tests it moved some heavy elements' by next to nothing, and Bi's in Bi₂Se₃ by over half."], "caution": "Some of these results are doubtful; see the notes after them.", "values": {"sites": {"Sr1": {"Vzz_1e21_V_per_m2": -0.8, "asymmetry": 0.0, "isotope": "87Sr", "quadrupole_coupling_size_MHz": 5.92, "highest_NQR_line_MHz": 0.987}, "Sr2": {"Vzz_1e21_V_per_m2": -1.27, "asymmetry": 0.0, "isotope": "87Sr", "quadrupole_coupling_size_MHz": 9.37, "highest_NQR_line_MHz": 1.56}, "Sr3": {"Vzz_1e21_V_per_m2": 0.43, "asymmetry": 0.0, "isotope": "87Sr", "quadrupole_coupling_size_MHz": 3.18, "highest_NQR_line_MHz": 0.53}, "Mg1": {"Vzz_1e21_V_per_m2": -0.03}, "Mg2": {"Vzz_1e21_V_per_m2": 0.25, "asymmetry": 0.0, "isotope": "25Mg", "quadrupole_coupling_size_MHz": 1.19, "highest_NQR_line_MHz": 0.356}, "In": {"Vzz_1e21_V_per_m2": -4.73, "asymmetry": 0.0, "Vzz_axis": "along c", "isotope": "115In", "quadrupole_coupling_size_MHz": 88.2, "highest_NQR_line_MHz": 14.7}}}, "structure": {"cell": {"a": 4.14, "c": 21.092}, "sites": [["Sr", "1a", 0, 0, 0], ["Sr", "2g", 0, 0, 0.2038], ["Sr", "2g", 0, 0, 0.4072], ["Mg", "2h", 0.5, 0.5, 0.1012], ["Mg", "2h", 0.5, 0.5, 0.3049], ["In", "1d", 0.5, 0.5, 0.5]], "relaxed_in": "r²SCAN", "starting_structure": "a calculated one from the Alexandria database"}, "ground_state": {"method": "r²SCAN", "program": "dft", "energy_above_hull_meV_per_atom": 54, "magnetic_order": "none"}, "notes_on_the_results": {"notes": ["By Löwdin's projections, In's p orbital along the axis of Vzz holds 0.93 electrons, and the two across it 0.72 each on average. These counts move charge from anions to cations, so they compare only between sites with like neighbours, and to about 0.03 electron. In our tests such counts followed large changes of a gradient, but not always those of about 10%.", "At Sr1, Sr2, Sr3, Mg1 and Mg2, a coarser mesh of k-points may change the gradient by up to a quarter, or by 0.04 × 10²¹ V/m² where it is small.", "At Mg1 the asymmetry comes out as 0.00, and 25Mg's coupling and highest NQR line as 0.128 and 0.038 MHz. Only Vzz is given as a value, and it shows only that the gradient is near zero, since in a metal so small a one may be mostly the k-mesh's noise."]}, "run_times": {"this_property": ["r²SCAN single point with electric field gradients (10 atoms, 1,176 k-points): 15 s on 16 vCPUs (AMD EPYC).", "r²SCAN single point with electric field gradients (10 atoms, 484 k-points): 24 s on 4 vCPUs (AMD EPYC).", "r²SCAN single point (10 atoms, 288 k-points): 35 s on 4 vCPUs (AMD EPYC).", "Together these used 7.9 vCPU-minutes."]}}